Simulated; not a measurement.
{"formula": "Na3POS3", "space_group": "Cmc2_1", "property": "elastic stiffness", "method": {"name": "r²SCAN, from the stresses under strains of about 1% with the atoms relaxed, at 0 K", "program": "dft", "known_error": "In our tests of r²SCAN on semiconductors and insulators without moments, the bulk modulus was typically 6% from the measured one (167 crystals), and the shear modulus 4%, mostly too high (57)."}, "notes": ["The constants are the independent ones, in Voigt's notation, with x along a and y in the plane of a and b.", "The first three moduli are a polycrystal's, as Hill's means of Reuss's and Voigt's bounds, and they give the sound speeds and the Debye temperature. The hydrostatic bulk modulus is a single crystal's, in the limit of zero pressure. The minimum conductivity is Cahill's estimate of what vibrations alone would carry in the same solid fully disordered, at high temperature, and isn't the crystal's.", "An elastically stable crystal can still have unstable vibrations.", "The remaining notes are on the crystal's structure and ground state.", "The gap in r²SCAN is typically 20 to 30% too narrow, by our tests."], "values": {"bulk_modulus_GPa": 29.9, "shear_modulus_GPa": 14.7, "young_modulus_GPa": 37.8, "poisson_ratio": 0.29, "elastically_stable": true, "elastic_constants_GPa": {"C11": 57.1, "C12": 14.5, "C13": 19.3, "C22": 55.3, "C23": 16.6, "C33": 56.2, "C44": 12.6, "C55": 16.3, "C66": 8.6}, "density_g_per_cm3": 2.17, "hydrostatic_bulk_modulus_GPa": 29.9, "bulk_modulus_bounds_GPa": [29.9, 29.9], "shear_modulus_bounds_GPa": [14.0, 15.4], "universal_anisotropy_index": 0.5, "bulk_over_shear_modulus": 2.04, "young_moduli_along_x_y_z_GPa": [48.9, 48.9, 47.0], "linear_compressibilities_along_x_y_z_per_TPa": [10.9, 12.1, 10.5], "longitudinal_sound_speed_km_per_s": 4.77, "transverse_sound_speed_km_per_s": 2.6, "mean_sound_speed_km_per_s": 2.9, "debye_temperature_K": 317, "minimum_lattice_thermal_conductivity_W_per_m_K": 0.75}, "structure": {"cell": {"a": 9.51, "b": 11.568, "c": 5.89}, "sites": [["Na", "4a", 0, 0.1293, 0], ["Na", "8b", 0.202, 0.3825, 0.0459], ["P", "4a", 0, 0.2942, 0.4355], ["O", "4a", 0, 0.3033, 0.1765], ["S", "4a", 0, 0.1199, 0.5208], ["S", "8b", 0.1792, 0.3674, 0.5626]], "relaxed_in": "r²SCAN", "starting_structure": "a measured one from the Crystallography Open Database"}, "ground_state": {"method": "r²SCAN", "program": "dft", "energy_above_hull_meV_per_atom": 0, "magnetic_order": "none"}, "run_times": {"this_property": ["r²SCAN relaxation in a fixed cell for the elastic constants, 7 runs (16 atoms, 54 k-points): from 11 s (3 steps) to 25 s (7 steps) on 16 vCPUs (AMD EPYC), summing to 2.3 min."]}}